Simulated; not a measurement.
{"formula": "Sr2Bi2O7", "space_group": "Imma", "property": "point defect", "of": {"defect": "interstitial Bi"}, "method": {"name": "HSE06 supercell at one k-point, with the atoms held where r²SCAN left them after a search in PBEsol, and corrected for its size", "program": "VASP 6.6.1, with our DFT code for the band gap and the permittivities, and pydefect 0.10.1 for the correction"}, "notes": ["Charges from +5 to +1 were calculated, in a supercell of 88 atoms whose images lie 11.1 Å apart. There, at one mean-value k-point, away from Γ, VASP relaxed 19 defect structures with PBEsol, and then, with r²SCAN, the best at each charge that the defect held. A relaxation stops, often at its first step in the second functional, once it is predicted to gain under 4 meV more in the first or 8 meV in the second, and that gain is counted. One that runs out of steps may have up to 50 meV left. The size correction (after Kumagai and Oba) uses a static permittivity of 15 to 24 by axis.", "Each charge's spin was chosen at a k-point that splits degenerate levels, and in PBEsol unless another came close there, so a higher one may be the true one. Only its likeliest places were calculated, so a lower one may have been missed. Only the nearest neighbours are listed, so longer bonds may be left out."], "caution": "Some of these results are doubtful; see the notes after them.", "values": {"host_band_gap_eV": 1.67, "stable_charges": null, "transition_levels": [{"charges": "+5/+4", "above_valence_band_eV": 0.89, "below_conduction_band_eV": 0.78}, {"charges": "+4/+2", "above_valence_band_eV": null, "below_conduction_band_eV": null}, {"charges": "+2/+1", "above_valence_band_eV": null, "below_conduction_band_eV": null}, {"charges": "+1/0", "above_valence_band_eV": null, "below_conduction_band_eV": null}]}, "structure": {"cell": {"a": 7.814, "b": 10.811, "c": 7.892}, "sites": [["Sr", "4a", 0, 0, 0], ["Sr", "4c", 0.25, 0.25, 0.25], ["Bi", "4b", 0, 0, 0.5], ["Bi", "4d", 0.25, 0.25, 0.75], ["O", "4e", 0, 0.25, 0.8526], ["O", "8h", 0, 0.0949, 0.2747], ["O", "16j", 0.2115, 0.1185, 0.5599]], "relaxed_in": "r²SCAN", "starting_structure": "a guess, made by putting other elements into another crystal's structure, and relaxing or resizing it with learned potentials"}, "ground_state": {"method": "r²SCAN", "program": "our DFT code", "energy_above_hull_meV_per_atom": 0, "magnetic_order": "none"}, "notes_on_the_results": {"notes": ["VASP then ran HSE06 on five of the defect's structures and on the perfect cell, with the atoms held. Those are the states that were stable in r²SCAN or might become so, and the hybrid hasn't tested any other charge. The valence-band top is the perfect cell's highest level, moved by r²SCAN's step from its k-point to the true top, and the gap of 1.7 eV is HSE06's by our DFT code. These values leave out spin–orbit coupling, which widens the ground state's gap by 0.04 eV.", "At a charge of +3 it was run only without spin, between two states that have spin. So a lower state there may have been missed, and the level that skips it isn't settled.", "As the Fermi level rises through the gap, the defect's charge seems to go from +5 to +4, then +2, then +1, then 0. (+5/+4) lies 0.89 eV above the valence-band top and 0.78 eV below the conduction-band bottom. (+4/+2) isn't settled, and came out 1.02 eV above the valence-band top and 0.65 eV below the conduction-band bottom. It takes more than one electron at once, but there the charge +3 lies 0.04 eV higher, so near that a negative U isn't shown. (+2/+1) isn't settled: at a charge of +1, a further electron may well be held like the one before it, but this method can't show by how much. (+1/0) isn't settled: at a charge of +1, a further electron may well be held like the one before it, but this method can't show by how much. It isn't known whether the defect can turn negative.", "Counting from the valence-band top, the study from r²SCAN's energies, in the same gap, has (+5/+4) at 0.83 eV; (+4/+3) at 1.00 eV; (+3/+2) at 1.20 eV; (+2/+1) not settled; (+1/0) not settled. Not all of that study's levels are settled.", "At a charge of +2, with one unpaired electron and 94% of the atoms' spin on six O and one Bi, it has 6 O at 2.09 to 2.31 Å, and 2 O atoms have moved 0.6 to 0.8 Å off their sites. At a charge of +4, with one unpaired electron, it has 7 O at 2.13 to 2.37 Å. At a charge of +5, it has 7 O at 2.14 to 2.30 Å.", "At a charge of +5 the correction for the cell's size is 3.8 eV. It takes the charge as a point, and hasn't been tested here at so high a charge, so what rests on that state is less sure than usual.", "These further numbers aren't settled. By HSE06's own states, at +5, +4, +3, +2 and +1, (+2/+1) lies 0.25 eV inside the conduction band. The energy of so spread an electron depends on the cell. At its one k-point, the perfect crystal's lowest empty level lies 0.48 eV above the conduction-band bottom, and the electron gains up to 0.10 eV by exchange with itself.", "The remaining notes are on the crystal's structure and ground state.", "At its size, the gap in r²SCAN is typically 20 to 40% too narrow, by our tests, and can be under half the real one."], "on_the_method": {"known_error": "This sort of defect wasn't checked systematically, but donors' levels deeper than 0.1 eV were 0.3 eV from measured ones on average, and anion vacancies' 0.5 eV."}}, "run_times": {"this_property": ["Our DFT code, r²SCAN single point (22 atoms, 3×3×3 k-mesh): 12 s on 4 vCPUs (AMD EPYC).", "Our DFT code, HSE06 single point with band energies (22 atoms, 48 k-points, bands at 3 k-points): 16 min on 16 vCPUs (AMD EPYC).", "Our DFT code, r²SCAN single point with band energies (22 atoms, 4×4×4 k-mesh, bands at 4 k-points): 23 s on 4 vCPUs (AMD EPYC).", "Our DFT code, r²SCAN DFPT Γ-point phonons, permittivity and Born charges with their ground state (22 atoms, 4×4×4 k-mesh, further k-points of its own for the field's response): 2.1 min on 16 vCPUs (AMD EPYC).", "pydefect, finite-size charge corrections, 32 runs: 2 to 4 s each on 4 vCPUs (AMD EPYC), summing to 1.7 min.", "Its runs, timed or not, include those on the perfect crystal, and the semilocal search for the defect's structures."]}}